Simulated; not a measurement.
{"formula": "PdS2", "space_group": "Pbca", "property": "relaxed structure and ground state", "method": {"name": "AM05", "program": "VASP 6.6.1", "in_general": "The crystal is relaxed with density functional theory in VASP, a plane-wave PAW code, using AM05, a GGA functional, with spin. DFT starts from a learned potential's guess (PET-MAD or PET-OMat) where that lies near the starting structure, and from the starting structure too where the guess goes far. A few collinear magnetic orders are tried wherever a moment survives, and the relaxation keeps the starting symmetry unless such an order lowers it. All this is at 0 K, for perfectly ordered crystals, without zero-point energy, spin–orbit coupling, a Hubbard U or long-range dispersion forces. VASP gives the energies, forces and stresses, and our own optimiser moves the atoms and the cell, with the stress corrected for the finite cutoff."}, "values": {"volume_Å3_per_atom": 20.76, "density_g_per_cm3": 4.55, "band_gap_eV": 0.6, "least_direct_gap_eV": 1.28, "magnetic_order": "none"}, "structure": {"cell": {"a": 5.425, "b": 5.517, "c": 8.325}, "sites": [["Pd", "4a", 0, 0, 0], ["S", "8c", 0.1061, 0.1122, 0.4255]], "relaxed_in": "AM05", "starting_structure": "a measured one from the Crystallography Open Database", "before_relaxation": {"space_group": "Pbca", "cell": {"a": 5.46, "b": 5.541, "c": 7.531}, "sites": [["Pd", "4a", 0, 0, 0], ["S", "8c", 0.107, 0.112, 0.425]]}}, "measured": ["Measured at an unlisted temperature: a = 5.460 Å, b = 5.541 Å and c = 7.531 Å (Grønvold and Røst, Acta Crystallographica 10, 329, 1957; COD 2310589). The relaxed volume is 9.4% larger. In the measured cell, the relaxed fractional coordinates put every atom within 0.01 Å of its measured place."], "notes_on_the_results": {"notes": ["Relaxed PdS₂: space group Pbca, 12 atoms in the primitive cell, 20.76 Å³ per atom, 4.55 g/cm³", "Neighbours: Pd has 4 S (2 at 2.30 and 2 at 2.31 Å) [PdS₄ square, angles 87 to 93°]. S has 1 S at 2.10 Å and 2 Pd at 2.30 and 2.31 Å. The shortest Pd–Pd distance is 3.87 Å.", "The strongest bonds, judged by their lengths, form layers, and the shortest contact between those is Pd–S at 3.64 Å.", "Elemental S couldn't be calculated in AM05, so there is no formation energy.", "Magnetism: no moments survive from a start with parallel spins.", "Band gap (AM05): 0.60 eV, indirect, from Γ to a point near k = (0.4, 0.47, 0.03). The least direct gap is 1.28 eV, at a point near k = (0.3, 0, 0). Here k is in the reciprocal axes of the conventional cell."]}, "run_times": {"this_calculation": ["VASP, AM05 single point, 2 runs (12 atoms): 79 s (24 k-points, spin-polarised, light settings) and 92 s (128 k-points) on 16 vCPUs (AMD EPYC).", "The learned potential PET-OMat, finite-difference Hessian to precondition DFT's relaxation, 2 runs (12 atoms): 8 to 11 s each on 4 vCPUs (AMD EPYC).", "VASP, AM05 relaxation, 2 runs (12 atoms): 1.8 min (90 k-points, 3 steps) and 4.6 min (36 k-points, 6 steps) on 16 vCPUs.", "VASP, AM05 single point with band energies (12 atoms, 90 k-points, bands at 152 k-points): 3.4 min on 16 vCPUs (Intel Xeon).", "Together these used 3.4 vCPU-hours."]}}